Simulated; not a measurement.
{"material": "amorphous SiO₂/largely crystalline HfO₂ with an oxide layer of 50% Sr and 50% Zr, at 10.9×10¹⁴ cations/cm²", "family": "thinner and thicker dipole layers between amorphous silica and largely crystalline hafnia", "design": {"dopant": "Zr", "codopant": "Sr", "share": 50, "cations": 12}, "added_cations_1e14_per_cm2": {"Sr": 5.44, "Zr": 5.44}, "method": "Learned potentials made this structure. NEP89 quenched the two films, and PET-MAD relaxed them, and then, with every mass set to 25 u, melted the middle of the stack at 5000 K, held it at 3200 K for 4.5 ps, cooled it to 1400 K in 9 ps and then to 100 K, and relaxed it. r²SCAN at 500 eV (PAW, Γ point, dipole correction) then relaxed it for up to 12 steps, towards 0.12 eV/Å. Atoms tagged 0 stayed where the potentials put them, and those tagged 2 moved as one body. The undoped stacks' and crystalline oxides' values were calculated beforehand in the DFT code, with the same PAW files. A threshold shift is the vacuum step of a blank, which is the same stack with a layer of HfO₂, less this stack's. The blank's layer has as many cations as this one. What HSE06 adds to the blank is taken from a blank with eight. No cell was tested for whether bonds still join the silica to the hafnia.", "check_against_measurements": "At this dose the method failed its check. With La, Al and Y, mean shifts from the blank were 0.37 V off, where predicting no shift gives 0.29, though the three came out in the measured order. From the stack with no layer, which wasn't the check's zero, they were 0.20 V off. The measured values were interpolated or scaled from other doses, and the other elements and quantities are unchecked at this one. Measured with Sr alone, in other stacks: the most negative of five caps of unknown dose (Kirsch et al., Applied Physics Letters, 2008), whose shifts were 0.25 to 0.6 V in size (Sivasubramani et al., VLSI Symposium 2007). No measured shift was compared for Zr.", "limits": "There is no silicon channel, gate metal or fixed charge, and the layer was put at the interface by hand. The potentials have no explicit long-range electrostatics. PET-MAD's energies favour large dipoles more than r²SCAN's do, so it probably exaggerates differences between layers. The slab's free faces can set its gap. The melt's height is fixed by an assumed volume for each oxide, which the added thickness mostly repeats.", "note": "This is one small glass. Its step scatters from glass to glass by 0.6 to 1.2 V, depending on the layer, so only the mean of many is a prediction. A state's shares are as the DFT code divides it among the atoms, and another division would give other shares.", "zero_of_the_shifts": "The blank only adds HfO₂ to HfO₂, which should shift nothing, yet its vacuum step lies 0.41 ± 0.05 V from that of the stack with no layer, for an unknown cause. So the zero of these shifts is unsure by about that much, and those from the blank were mostly more negative than the measured ones.", "threshold_shift_of_all_cells_V": {"mean": -0.906, "standard_error": 0.074, "cells": 127, "mean_from_the_stack_with_no_layer": -0.501}, "r2SCAN": {"vacuum_step_hafnia_less_silica_eV": -1.274, "slab_gap_eV": 4.205, "highest_filled_state_shares": {"Si": 0.04, "O": 0.94, "Hf": 0.0, "Zr": 0.0, "Sr": 0.02}, "lowest_empty_state_shares": {"Si": 0.03, "O": 0.47, "Hf": 0.04, "Zr": 0.33, "Sr": 0.13}, "threshold_shift_V": -0.179, "largest_force_left_eV_per_angstrom": 0.063, "dopants": {"Sr": {"effective_coordination_number": 5.17, "oxygen_bond_angstrom": 2.531, "share_of_its_oxygens_on_Si": 0.52, "share_of_its_oxygens_on_Hf": 0.32}, "Zr": {"effective_coordination_number": 5.18, "oxygen_bond_angstrom": 2.082, "share_of_its_oxygens_on_Si": 0.44, "share_of_its_oxygens_on_Hf": 0.32}}, "Si_O_Si_bridges": 40, "oxygens_on_one_Si": 16, "O_O_bonds": 0}, "structure_from_the_learned_potentials": {"cell_angstrom": [10.5, 10.5, 31.0], "elements": "Si O O O O Si O Si O O O O O O O O Si O O O O Si Si O Si Si Si Si O O O O O O O O O Si O O O Si Si O O O Si O Si Si Si Si O O Si O O O O O O O Si Si O O Si Si O Si O O O O O O O Hf O O O O O O Hf Hf Hf Hf Hf Hf Hf O O Hf Hf Hf Hf Hf Hf Hf Hf Hf Hf O O O O O Hf O O O Hf O O Hf O O O O O O O O O O O O O Hf O O Hf O O O O O Hf O O O O O O O Zr O Sr Sr O O O O O Sr O Zr Zr Zr O O Zr Sr O O O O Sr Zr O O O Sr", "tags": "000001100110010111111111100010001000000110111110011101001001010011111110221112121112121112222121111112212212211121221112221222122211222211122112111111111111111111111111111111", "positions_angstrom": [[9.438, 1.567, 7.591], [3.667, 6.087, 7.75], [10.252, 8.343, 5.97], [7.912, 2.169, 7.744], [0.241, 3.894, 8.872], [3.922, 5.381, 12.722], [7.063, 0.503, 16.757], [0.986, 3.529, 7.498], [6.335, 0.138, 7.505], [5.896, 2.31, 17.941], [6.603, 2.646, 14.764], [3.45, 8.221, 9.274], [4.907, 9.695, 5.613], [1.409, 2.275, 10.97], [9.073, 8.654, 8.47], [9.324, 6.314, 12.524], [0.279, 6.813, 11.879], [5.37, 0.644, 14.076], [0.819, 5.61, 10.918], [7.806, 8.108, 10.652], [4.451, 6.231, 11.461], [5.678, 5.558, 10.657], [6.635, 1.51, 13.513], [2.862, 4.288, 12.159], [10.189, 4.971, 9.908], [6.342, 1.71, 7.86], [2.511, 9.424, 8.683], [1.383, 8.343, 6.174], [2.23, 8.321, 15.717], [2.467, 2.821, 7.621], [5.47, 8.047, 7.554], [5.261, 2.635, 7.044], [6.411, 2.144, 12.032], [9.355, 0.16, 6.81], [1.267, 4.969, 6.824], [10.402, 2.577, 6.735], [9.43, 6.233, 9.21], [3.481, 10.419, 6.025], [10.253, 1.352, 8.985], [1.779, 10.346, 9.804], [5.68, 6.398, 9.32], [2.72, 5.62, 6.504], [7.341, 1.464, 18.01], [9.164, 4.194, 10.947], [5.91, 1.715, 9.444], [8.152, 4.098, 13.339], [2.646, 2.692, 11.936], [7.583, 8.795, 6.225], [6.082, 9.27, 6.69], [5.426, 2.445, 10.783], [8.378, 5.07, 12.079], [9.061, 7.745, 9.78], [2.229, 6.995, 5.74], [10.242, 0.437, 11.555], [9.071, 9.065, 6.881], [2.196, 9.582, 5.455], [2.284, 2.186, 13.46], [1.453, 8.596, 7.78], [3.56, 4.339, 5.837], [5.112, 4.72, 13.586], [3.37, 10.364, 7.666], [10.371, 8.028, 10.855], [4.518, 7.212, 8.562], [3.714, 2.834, 6.524], [1.824, 4.33, 15.114], [1.104, 7.25, 13.164], [2.215, 2.752, 15.05], [7.726, 3.872, 14.924], [3.958, 1.976, 11.318], [0.623, 0.92, 10.317], [8.028, 0.76, 13.532], [3.457, 1.497, 5.594], [0.241, 9.785, 23.518], [3.745, 2.011, 23.727], [7.222, 6.13, 19.792], [9.077, 3.418, 15.593], [5.444, 3.385, 21.864], [7.244, 0.539, 25.107], [3.78, 3.5, 19.871], [7.24, 9.785, 23.52], [1.948, 0.627, 21.569], [3.718, 6.162, 19.867], [2.001, 3.379, 21.826], [5.492, 6.946, 25.538], [7.224, 4.811, 21.429], [3.743, 0.537, 25.106], [9.054, 2.204, 20.236], [7.231, 9.991, 21.381], [1.96, 7.312, 20.252], [1.992, 8.376, 24.003], [8.992, 3.129, 24.023], [8.99, 4.503, 25.492], [1.993, 1.689, 25.542], [8.941, 7.344, 20.153], [5.492, 8.376, 24.003], [0.232, 10.006, 21.341], [2.012, 2.138, 20.134], [5.434, 2.203, 20.164], [5.516, 7.361, 20.058], [3.758, 4.815, 21.453], [3.736, 10.057, 21.346], [7.241, 5.796, 25.117], [3.741, 5.796, 25.117], [5.562, 0.682, 21.546], [8.991, 6.945, 25.538], [5.49, 9.75, 25.47], [7.248, 8.666, 19.883], [1.99, 4.503, 25.492], [5.493, 3.128, 24.024], [3.636, 8.734, 19.783], [5.498, 5.922, 21.631], [1.965, 8.647, 21.834], [0.242, 5.795, 25.116], [1.989, 5.898, 21.721], [3.74, 4.536, 23.538], [0.243, 0.539, 25.106], [8.959, 0.65, 21.542], [7.214, 0.846, 19.553], [0.224, 6.132, 19.876], [0.241, 4.537, 23.536], [5.492, 4.504, 25.491], [7.242, 4.538, 23.537], [4.331, 10.088, 16.417], [0.242, 2.014, 23.727], [8.995, 9.748, 25.471], [1.991, 6.945, 25.536], [1.785, 2.428, 18.141], [3.742, 7.259, 23.721], [0.241, 7.259, 23.719], [8.992, 8.375, 24.003], [5.453, 8.647, 21.774], [8.955, 5.91, 21.658], [1.994, 3.128, 24.023], [8.993, 1.688, 25.545], [7.242, 7.259, 23.72], [7.244, 2.014, 23.728], [9.018, 3.394, 21.922], [7.279, 3.351, 20.029], [0.219, 4.797, 21.456], [5.495, 1.688, 25.545], [1.993, 9.75, 25.471], [0.22, 0.915, 19.696], [9.002, 8.644, 21.832], [3.737, 9.784, 23.518], [0.214, 8.654, 19.796], [8.822, 2.142, 18.078], [5.177, 1.3, 16.089], [1.051, 1.737, 15.58], [8.716, 9.252, 12.423], [10.031, 2.103, 13.467], [3.675, 6.24, 16.311], [3.759, 1.001, 19.853], [5.891, 7.869, 14.859], [0.167, 6.549, 16.183], [9.802, 9.862, 16.838], [3.938, 9.135, 14.064], [3.634, 2.583, 15.824], [0.58, 0.912, 17.448], [5.275, 6.082, 15.135], [0.282, 8.23, 17.441], [5.308, 7.735, 18.022], [7.041, 5.113, 15.721], [1.781, 6.49, 15.022], [9.267, 4.896, 17.504], [2.001, 7.236, 18.188], [5.349, 4.005, 10.402], [0.14, 3.473, 19.934], [9.035, 7.375, 18.088], [7.29, 8.644, 16.911], [3.487, 8.49, 17.5], [1.782, 9.892, 17.784], [7.012, 5.64, 11.522], [3.517, 6.58, 13.749], [2.943, 4.592, 17.855]]}, "structure_after_r2SCAN": {"cell_angstrom": [10.5, 10.5, 31.0], "elements": "Si O O O O Si O Si O O O O O O O O Si O O O O Si Si O Si Si Si Si O O O O O O O O O Si O O O Si Si O O O Si O Si Si Si Si O O Si O O O O O O O Si Si O O Si Si O Si O O O O O O O Hf O O O O O O Hf Hf Hf Hf Hf Hf Hf O O Hf Hf Hf Hf Hf Hf Hf Hf Hf Hf O O O O O Hf O O O Hf O O Hf O O O O O O O O O O O O O Hf O O Hf O O O O O Hf O O O O O O O Zr O Sr Sr O O O O O Sr O Zr Zr Zr O O Zr Sr O O O O Sr Zr O O O Sr", "tags": "000001100110010111111111100010001000000110111110011101001001010011111110221112121112121112222121111112212212211121221112221222122211222211122112111111111111111111111111111111", "positions_angstrom": [[9.438, 1.567, 7.591], [3.667, 6.087, 7.75], [10.252, 8.343, 5.97], [7.912, 2.169, 7.744], [0.241, 3.894, 8.872], [3.823, 5.183, 12.706], [6.856, 0.188, 16.662], [0.986, 3.529, 7.498], [6.335, 0.138, 7.505], [5.639, 1.956, 17.872], [6.451, 2.406, 14.697], [3.45, 8.221, 9.274], [4.907, 9.695, 5.613], [1.29, 2.177, 10.994], [9.073, 8.654, 8.47], [9.255, 6.198, 12.546], [0.213, 6.7, 11.904], [5.246, 0.357, 13.998], [0.738, 5.493, 10.952], [7.79, 8.081, 10.634], [4.314, 6.08, 11.458], [5.609, 5.509, 10.688], [6.5, 1.267, 13.47], [2.717, 4.135, 12.176], [10.117, 4.933, 9.898], [6.342, 1.71, 7.86], [2.511, 9.424, 8.683], [1.383, 8.343, 6.174], [2.097, 8.01, 15.662], [2.467, 2.821, 7.621], [5.47, 8.047, 7.554], [5.261, 2.635, 7.044], [6.292, 1.943, 12.011], [9.355, 0.16, 6.81], [1.267, 4.969, 6.824], [10.402, 2.577, 6.735], [9.43, 6.233, 9.21], [3.481, 10.419, 6.025], [10.253, 1.352, 8.985], [1.762, 10.306, 9.815], [5.635, 6.391, 9.372], [2.72, 5.62, 6.504], [7.097, 1.135, 17.936], [9.013, 4.174, 10.87], [5.878, 1.672, 9.422], [8.021, 3.958, 13.281], [2.555, 2.546, 11.925], [7.583, 8.795, 6.225], [6.082, 9.27, 6.69], [5.364, 2.365, 10.766], [8.267, 4.994, 12.073], [9.055, 7.733, 9.778], [2.229, 6.995, 5.74], [10.15, 0.29, 11.504], [9.071, 9.065, 6.881], [2.196, 9.582, 5.455], [2.231, 1.953, 13.422], [1.453, 8.596, 7.78], [3.56, 4.339, 5.837], [5.022, 4.495, 13.529], [3.37, 10.364, 7.666], [10.345, 7.938, 10.893], [4.518, 7.212, 8.562], [3.714, 2.834, 6.524], [1.625, 3.997, 15.121], [1.048, 7.1, 13.186], [2.056, 2.432, 15.021], [7.576, 3.626, 14.85], [3.865, 1.921, 11.221], [0.554, 0.83, 10.314], [7.92, 0.567, 13.491], [3.457, 1.497, 5.594], [-0.042, 9.375, 23.439], [3.463, 1.601, 23.647], [6.951, 5.729, 19.732], [8.933, 3.129, 15.484], [5.165, 2.974, 21.789], [6.962, 0.128, 25.027], [3.514, 3.08, 19.811], [6.957, 9.374, 23.44], [1.67, 0.219, 21.488], [3.458, 5.751, 19.786], [1.722, 2.968, 21.75], [5.209, 6.535, 25.458], [6.951, 4.402, 21.357], [3.461, 0.127, 25.026], [8.792, 1.803, 20.166], [6.971, 9.582, 21.301], [1.698, 6.899, 20.165], [1.71, 7.966, 23.923], [8.71, 2.719, 23.943], [8.708, 4.093, 25.412], [1.711, 1.278, 25.463], [8.671, 6.932, 20.084], [5.21, 7.965, 23.923], [-0.039, 9.6, 21.256], [1.742, 1.735, 20.065], [5.166, 1.792, 20.099], [5.246, 6.952, 19.993], [3.487, 4.409, 21.379], [3.463, 9.648, 21.271], [6.959, 5.385, 25.037], [3.459, 5.386, 25.037], [5.309, 0.27, 21.458], [8.709, 6.534, 25.458], [5.208, 9.34, 25.39], [6.989, 8.271, 19.79], [1.708, 4.093, 25.412], [5.211, 2.717, 23.944], [3.368, 8.334, 19.71], [5.223, 5.515, 21.563], [1.691, 8.234, 21.751], [-0.041, 5.384, 25.036], [1.722, 5.489, 21.638], [3.458, 4.125, 23.458], [-0.039, 0.128, 25.026], [8.685, 0.244, 21.461], [6.97, 0.449, 19.443], [-0.041, 5.73, 19.805], [-0.041, 4.126, 23.456], [5.209, 4.093, 25.411], [6.96, 4.127, 23.457], [4.135, 9.754, 16.365], [-0.04, 1.603, 23.647], [8.713, 9.338, 25.391], [1.708, 6.534, 25.456], [1.512, 2.072, 18.072], [3.46, 6.849, 23.641], [-0.041, 6.848, 23.639], [8.71, 7.964, 23.923], [5.181, 8.239, 21.691], [8.685, 5.501, 21.583], [1.712, 2.717, 23.943], [8.711, 1.277, 25.465], [6.959, 6.848, 23.64], [6.962, 1.603, 23.648], [8.744, 2.986, 21.844], [7.003, 2.941, 19.969], [-0.049, 4.393, 21.382], [5.213, 1.278, 25.465], [1.711, 9.34, 25.391], [-0.049, 0.513, 19.613], [8.734, 8.234, 21.748], [3.455, 9.374, 23.438], [-0.047, 8.256, 19.711], [8.569, 1.826, 18.004], [4.988, 0.943, 16.008], [0.893, 1.379, 15.479], [8.693, 9.082, 12.486], [9.903, 1.954, 13.389], [3.485, 5.895, 16.285], [3.489, 0.589, 19.787], [5.715, 7.581, 14.884], [-0.045, 6.277, 16.071], [9.547, 9.514, 16.786], [3.772, 8.812, 13.963], [3.456, 2.274, 15.832], [0.342, 0.557, 17.353], [5.128, 5.796, 15.15], [0.03, 7.883, 17.396], [5.06, 7.352, 17.966], [6.896, 4.824, 15.708], [1.632, 6.182, 15.015], [9.166, 4.522, 17.438], [1.747, 6.872, 18.101], [5.384, 3.939, 10.429], [-0.13, 3.071, 19.865], [8.8, 6.978, 18.022], [7.056, 8.319, 16.965], [3.253, 8.143, 17.443], [1.535, 9.552, 17.716], [6.909, 5.666, 11.602], [3.396, 6.321, 13.77], [2.863, 4.12, 17.735]]}, "run_times": ["melt and quench of 2 cells with the learned potential PET-MAD, 64 runs (174 atoms): 2,868 to 5,263 s each on 4 vCPUs (AMD EPYC, Intel Xeon).", "r²SCAN relaxation, 127 runs (174 atoms): 126 to 1,047 s each on 16 vCPUs (AMD EPYC, Intel Xeon).", "HSE06 single point, 4 runs (174 atoms): 421 to 773 s each on 16 vCPUs (AMD EPYC)."]}